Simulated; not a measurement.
{"material": "amorphous Hf₇₆Al₁₆Ti₈ oxide", "nominal_atomic_percent": {"Al": 5.48, "Hf": 26.03, "O": 65.75, "Ti": 2.74}, "how_its_cells_were_made": "The learned potential PET-MAD-S 1.6 cooled 6 melts of about 101 atoms (starting temperature 3900 to 4500 K) at 87 to 99 K/ps, with its pressure corrected to DFT's, to 45% of their starting temperature, and then to 300 K in a few ps. VASP, in r²SCAN+rVV10 without spin, then relaxed each glass's atoms and volume at 0 K. Springs kept the hot anions from pairing. So fast a quench leaves more disorder than a real glass has, and the composition may really crystallise or unmix.", "cell": "Number 5 of 6. One cell's values scatter about the glass's.", "atoms_in_the_cell": {"Al": 6, "Hf": 26, "O": 67, "Ti": 3}, "structure": {"method": "A learned potential's quench, last relaxed in r²SCAN+rVV10 by our DFT code.", "cubic_cell_side_angstrom": 10.539, "positions_angstrom": {"Al": [[7.54, 5.07, 9.39], [4.02, 0.71, 3.32], [10.18, 2.17, 10.4], [3.17, 0.1, 8.15], [10.13, 6.13, 3.46], [9.38, 3.46, 2.88]], "Hf": [[10.31, 9.71, 6.9], [4.38, 5.23, 0.08], [4.5, 4.73, 3.3], [9.68, 7.42, 10.26], [4.74, 2.37, 5.65], [7.82, 7.38, 7.4], [4.3, 5.75, 7.4], [7.95, 0.06, 9.54], [2.03, 3.26, 7.5], [2.58, 2.09, 0.09], [7.31, 4.75, 5.03], [2.5, 7.66, 1.7], [0.71, 4.75, 0.84], [2.12, 6.45, 4.93], [7.3, 9.87, 1.98], [4.57, 8.39, 4.37], [5.95, 10.29, 6.83], [10.52, 5.66, 7.44], [5.37, 8.04, 9.44], [1.2, 9.75, 10.15], [5.58, 2.77, 8.63], [7.49, 6.5, 1.94], [8.51, 1.39, 4.64], [7.07, 2.87, 1.03], [1.7, 2.85, 3.72], [8.59, 2.74, 7.5]], "O": [[8.9, 7.47, 3.46], [9.36, 0.97, 6.49], [1.13, 7.82, 0.02], [2.17, 1.6, 8.46], [0.27, 9.7, 5.05], [5.75, 4.81, 9.08], [3.18, 0.13, 9.98], [2.08, 5.5, 7.11], [9.74, 9.48, 9.58], [6.44, 8.27, 3.11], [9.94, 7.64, 7.77], [6.1, 9.69, 0.1], [2.15, 0.79, 3.71], [8.62, 5.02, 3.42], [5.75, 1.88, 10.43], [4.1, 3.72, 7.21], [3.66, 3.52, 9.67], [0.78, 0.98, 0.42], [1.27, 9.37, 1.89], [2.55, 5.71, 0.93], [7.86, 6.83, 9.45], [8.1, 0.88, 0.85], [2.04, 3.21, 1.73], [6.14, 8.67, 5.63], [8.5, 9.0, 6.22], [7.72, 2.6, 2.99], [2.36, 2.49, 5.74], [8.23, 8.33, 1.02], [7.05, 9.1, 8.35], [2.54, 8.52, 4.85], [1.15, 7.04, 3.19], [5.89, 6.93, 7.72], [5.15, 3.99, 1.54], [5.35, 4.23, 5.04], [4.08, 2.51, 3.73], [9.76, 6.21, 1.41], [7.67, 6.61, 5.55], [0.95, 3.32, 9.93], [3.66, 9.35, 2.71], [4.08, 6.75, 5.69], [9.52, 3.24, 1.09], [8.44, 5.2, 7.66], [3.81, 6.59, 9.12], [4.45, 0.02, 4.99], [2.64, 4.66, 4.22], [10.51, 5.65, 9.53], [0.02, 3.61, 7.36], [6.62, 3.36, 6.96], [9.41, 1.45, 9.02], [5.63, 0.31, 2.42], [4.53, 1.23, 7.43], [3.52, 1.12, 1.59], [1.54, 9.73, 8.04], [6.29, 5.66, 3.36], [0.13, 6.08, 5.35], [7.49, 4.87, 0.7], [10.27, 2.12, 3.73], [7.7, 3.27, 9.39], [7.03, 1.1, 8.08], [3.81, 6.75, 3.13], [0.37, 4.49, 2.97], [8.26, 10.12, 3.72], [3.79, 8.51, 0.33], [5.71, 6.75, 0.58], [8.63, 3.29, 5.47], [4.45, 9.36, 8.01], [6.6, 1.25, 5.45]], "Ti": [[1.53, 9.66, 3.71], [4.43, 10.18, 0.94], [7.82, 8.37, 4.55]]}}, "density": {"method": "The volume that VASP's r²SCAN+rVV10 gave after the learned potential's quench.", "known_error": "It was 4% from the measured density (root mean square) in 45 oxide glasses and dense films.", "g_per_cm3": 8.54}, "thermal_conductivity": {"method": "Calculated by the harmonic theory of Allen and Feldman, in r²SCAN+rVV10 without spin, by our plane-wave PAW DFT code. That relaxed the cell's atoms again at its volume, to 0.003 eV/Å, and found its force constants by perturbation theory, at 500 eV and Γ. They were interpolated to 4×4×4 wavevectors, with the long-ranged forces of the Born charges. A mode's diffusivity sums its couplings to the others by the heat flux, and we gave that sum's delta function a Gaussian's standard deviation of 1.2 meV, which is four spacings of the lower half of the modes. The modes have Bose–Einstein statistics, and the structure is frozen at every temperature. Anharmonicity, the long free paths of sound waves, any electrons' heat and a film's interfaces are left out.", "known_error": "It usually reads low, and it failed its check on films. For about 55 bulk oxide glasses at room temperature, it gave a median 0.8 of the measured value, and 0.65 to 1.1 for eight in ten. About a quarter of those were measured as diffusivities, which we multiplied by our own heat capacities. For 19 oxide and nitride films the median was 0.8 too, but that range was 0.5 to 1.6, and it predicted the changes between one laboratory's films no better than assuming none. In–Zn and In–Ga–Zn oxides read 0.45 to 0.75, and no oxide of Hf or Zr could be checked. Other temperatures are nearly unchecked, and the cold values can be much lower still, as Si₃N₄'s was at 100 K.", "cautions": ["Some of these results are doubtful; see the notes after them."], "at_300_k_w_per_m_k": 0.918, "along_x_y_and_z_at_300_k_w_per_m_k": [0.866, 0.962, 0.925], "by_temperature_w_per_m_k": {"100 K": 0.421, "150 K": 0.598, "200 K": 0.738, "250 K": 0.842, "300 K": 0.918, "400 K": 1.01, "500 K": 1.07, "600 K": 1.1}, "notes_on_the_results": {"cautions": ["In this cell, some interpolated modes away from Γ are imaginary, and are left out."]}}, "dielectric_response": {"method": "Perturbation theory in r²SCAN+rVV10 by our DFT code, on a shifted 2×2×2 mesh, with the ions' part from the harmonic modes at Γ. One soft mode can dominate that part in a cell.", "known_error": "These weren't themselves checked against measurements. In 356 oxide cells both constants were a median 2% above those of a method in VASP, whose static constant erred by about 25% against measured oxides. That one was 1.6 to 1.8 times too high for five of nine films with much La or Zr, and only 0.4 to 0.6 of the four highest measured constants, those of Nb₂O₅, SrTa₂O₆, LaLuO₃ and a bismuth borate.", "electronic_dielectric_constant": 4.43, "static_dielectric_constant": 24.8, "mean_born_charges_e": {"Al": 3.07, "Hf": 5.05, "O": -2.44, "Ti": 4.68}}, "run_times": ["r²SCAN+rVV10 relaxation, perturbation theory with a field and Allen–Feldman sums in our DFT code (102 atoms): 755 s on 16 vCPUs (AMD EPYC)."]}